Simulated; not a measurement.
{"film": "amorphous In–Ga–Zn oxide (In:Ga:Zn = 4:1:1)", "defect": "an oxygen vacancy", "series": "Oxygen vacancies in amorphous In–Ga–Zn oxide (In:Ga:Zn = 4:1:1), from site to site", "method": "Plane-wave PAW DFT in our DFT code, at the one k-point (¼, ¼, ¼) and at the film's own fixed lattice. r²SCAN found the structures, with the middle of a smooth cutoff at 330 eV in the searches and then at 540 eV. HSE06, DD-PBE0 and HISS are single points at those structures, at 510 eV. DD-PBE0 has 1/ε∞ = 0.257 of exact exchange, by the film's calculated ε∞, and HISS is a double range-separated hybrid. An even number of electrons was relaxed without spin, and then tested for a lower magnetic state in r²SCAN, but in the hybrids only at saddles with a narrow gap. \"HSE06, relaxed\" is no single point, but has each structure converged again in HSE06. At each charge DFT relaxed starting structures about the site, and for a full shell that stayed there a learned potential proposed more. The lowest form at the site was taken, which needn't be the lowest in the cell. Where hops were searched, it then settled, step by step, into any lower minimum that it reaches with its electrons kept, either over less than 0.2 eV or, if that minimum is no hop away, by a way no higher than its lowest hop. Values are for the settled form unless they say otherwise. A vacancy lies at that O site of the perfect film which is left over when all O are matched to those by the least movement, so it can move while trapped electrons stay on some of the same metals. An ionised one often settles at another site, and its main level then includes that move. Annealing, which wasn't done, would let an ionised one find lower sites and the glass close up further about it, and so raise its levels. A formation energy has the Fermi level at the conduction edge, counts O from ½O₂ and H from ½H₂ at rest, and has Kumagai and Oba's correction for a charge's images. A level (q/q′) is the Fermi level at which those charges tie. Levels are counted from the same method's conduction edge in the perfect cell, with its atoms at rest, so a negative one is in the gap and a positive one in the band. That edge is at Γ, from a 2×2×2 mesh. Electrons that spread over more than a quarter of the atoms are the band's, and give no value. Atoms' shares and charges, lengths and harmonic wavenumbers are r²SCAN's. A free energy adds the ideal gas and three modes for each atom that comes or goes, and no other change in the film's vibrations or edges. To see whether the glass itself had relaxed, each full shell's form was undone, with any missing O put back in the best of up to 25 holes. A form one hop away wasn't, and may include such a gain. It's the end of one of the lowest few hops, and others may end lower. In, Ga and Zn count as bonded to O within 2.65, 2.35 and 2.5 Å, and to H within 2.45, 2.2 and 2.25. A bond to O is broken or made if it passes that by 0.15 Å on both sides. Coordinates are in Å from the O, the vacant site, the H or the middle of two H.", "film's_making": "The film is modelled by 7 cubic, periodic and stoichiometric cells of 174 atoms, with no surface and no hydrogen of their own. A learned potential cooled each from a melt, at 10 K/ps from 1,900 to 700 K, at no pressure. 1 more of this film's cells was dropped for beginning to crystallise. r²SCAN relaxed the cells to zero pressure, though a cube keeps a shear stress of about 1 GPa, and aged them: it put a vacancy (neutral, and +2) or a proton at each O, or a hydride beside each metal atom, relaxed, undid that and relaxed again, and kept any form that was over 0.04 eV lower with no O–O or metal–metal bond. A wider search can still find lower ones. A sputtered or ALD film isn't made so, and its structure may differ.", "known_errors": "At 34 sites r²SCAN's search was repeated with twice the effort and another seed. Of their 60 forms, 49 kept their energy within 0.05 eV. Seven came out lower, by up to 0.4 eV (about 30% of r²SCAN's gap), and four higher, by up to 0.75. Forms in five compositions were relaxed again in cells eight times as large, in r²SCAN at the lower cutoff and with no new search. Some bare vacancies then gave their electrons to the band, and fell by 0.4 to 1.5 eV (30% of r²SCAN's gap or more), so the small cell can hold forms that a film wouldn't. They were all three neutral ones whose filled level lay within 0.3 eV of the conduction edge, three of 13 from there to 0.7, and seven of nine at +1 within 0.6, but none of 13 deeper forms. With electrons kept at the defect, 39 levels moved by 0.05 eV (root mean square; 4% of that gap), and 81 formation energies by 0.06, but 20 others, in which more than five atoms move over 0.5 Å, by 0.18 (15%). At the same structures, 16 r²SCAN levels differed in VASP by 0.04 eV, and 40 formation energies by 0.07 (root mean squares; 3 and 5% of the gap). From each method's conduction edge, 29 levels lay on average 0.57 eV higher in r²SCAN than in the RPA with G₀W₀'s edge, and 0.40 higher in HSE06 (19 and 14% of G₀W₀'s gap). DD-PBE0's and HISS's differed from the RPA's by 2 and 5% of it (root mean squares), though their gaps are 17% wider. Where the ionised vacancy barely stays at its site, how far it settles depends on the search. ", "lab_check": "We found no measured thermodynamic level or formation energy of this defect in an amorphous film, so those and their trends with composition are unchecked. In crystalline ZnO, each method makes the vacancy deep, with no stable +1 charge, as is observed. Its filled level's depth there was 32% (1.0 eV) less than its absorption peak's energy in HSE06, which misses our bar of 0.8 eV, and 9 to 11% less in DD-PBE0 and HISS. With no bar set, 53 neutral vacancies' filled levels in amorphous InGaZnO₄ were compared with the mean optical depths of states in two sorts of transistor, which were put down to vacancies only by comparison with DFT. On average HSE06's were 17 and 31% too shallow, DD-PBE0's 36 and 13% too deep, and HISS's within 15%. HSE06's gap of amorphous InGaZnO₄ is 21% under measured ones, and DD-PBE0's and HISS's are 8 to 9% over.", "cell": {"atoms": "In48 Ga12 Zn12 O102", "side_Å": 13.18, "film's_density_g/cm³": 6.37}, "site": "cell 3, site 84 (In3Ga), an O that was chosen at random, apart from its cell's others", "that_O_in_the_perfect_film": {"its_metals_(and_how_many_O_each_has)": "Ga at 1.98 Å (5 O), In at 2.11 Å (6 O), In at 2.23 Å (5 O), In at 2.43 Å (6 O)", "Bader_charge_e": -1.32, "electron's_potential_energy_over_the_mean_at_O_eV": 0.11, "atoms_within_3.5_Å_xyz": "O 0.00 0.00 0.00; Ga -1.27 -0.84 -1.26; In -1.40 0.77 1.39; In 0.14 1.87 -1.20; In 2.19 0.42 0.95; O -1.08 0.54 -2.43; O -2.72 -0.27 -0.07; O 2.03 -1.63 0.85; O 0.06 -2.10 -1.81; O 0.66 1.29 2.40; O 2.17 1.89 -0.52; O -1.33 2.62 0.11; In 0.36 -2.36 1.83; Zn 1.86 -2.01 -1.24; O -0.86 -0.96 2.81"}, "cell's_gap_eV": {"r²SCAN": 1.34, "HSE06": 2.36, "DD-PBE0": 3.12, "HISS": 3.26, "HSE06, relaxed": 2.43}, "calculated_static_permittivity_in_the_correction": 14.0, "charges": [{"charge": "+2", "starting_structures": "20, of which 1 went to another place or bonding", "film's_change": {"furthest_move": "O by 0.81 Å", "move_over_0.5_Å": "2 O and 1 Zn", "bonds_broken": "1 Ga–O and 1 Zn–O", "bonds_made": "1 In–O and 1 Zn–O"}, "atoms_within_3.5_Å_xyz": "In -1.44 0.73 1.46; Ga -1.51 -0.91 -1.39; O -0.01 -1.96 -1.15; O 0.64 0.95 2.06; In 0.22 2.09 -1.20; O -0.94 0.57 -2.27; O -2.62 -0.30 -0.01; In 2.44 0.34 1.02; O 2.00 -1.64 0.82; O 2.17 1.67 -0.55; O -1.35 2.47 0.11; Zn 1.88 -1.99 -1.31; O -0.91 -1.10 2.70; In 0.40 -2.48 1.82", "formation_energy_eV": {"r²SCAN": 2.82, "HSE06": 2.95, "DD-PBE0": 3.63, "HISS": 3.96, "HSE06, relaxed": 3.01}, "of_which_the_images'_correction_in_r²SCAN_eV": 0.38, "a_lower_form_one_hop_away": {"hop": "the vacancy moves", "barrier_in_r²SCAN_eV": 0.3, "formation_energy_eV": {"r²SCAN": 2.66, "HSE06": 2.8, "DD-PBE0": 3.47, "HISS": 3.75, "HSE06, relaxed": 2.84}}, "to_add_for_a_free_energy_eV": {"for its O, against 0.2 bar of O₂": {"100 °C": -0.39}}}, {"charge": "+1", "starting_structures": "1, of which 1 gave electrons to the conduction band", "no_form": "r²SCAN found none here, and the hybrids weren't tried."}, {"charge": "0", "starting_structures": "68, of which 59 gave electrons to the conduction band and 9 went to another place or bonding", "no_form": "r²SCAN found none here, and the hybrids weren't tried."}], "level_(+2/0)_from_the_conduction_edge_eV": "None was found: in r²SCAN no starting structure held further electrons at the defect while that stayed at its site, so there it's a shallow donor.", "notes": ["At charge +2, the film doesn't go back once the defect is undone, but in r²SCAN stays 0.20 eV over where it began."], "note_on_the_runs": "A run of rough relaxations has up to four, with the time of all and the steps of the longest.", "run_times": ["rough r²SCAN relaxations of a search, in our DFT code, 24 runs (173 to 174 atoms): 46 to 689 s each on 8 vCPUs (AMD EPYC).", "relaxations with a learned potential, and not DFT (173 atoms): 7 s on one shared H100.", "rough r²SCAN relaxations of a search, in our DFT code, 10 runs (173 atoms): 392 to 986 s each on 4 vCPUs (AMD EPYC, Intel Xeon).", "r²SCAN relaxation and single point, in our DFT code, 3 runs (173 to 174 atoms): 209 to 327 s each on 8 vCPUs (AMD EPYC).", "single points in HSE06, DD-PBE0, HISS, with the search for lower states, in our DFT code, 2 runs (173 to 174 atoms): 44 to 62 s each on one H200.", "HSE06 relaxation and single point, in our DFT code, 2 runs (173 to 174 atoms): 23 to 30 s each on one H200.", "the molecule O₂ in each method, in our DFT code (2 atoms): 58 s on one H200.", "r²SCAN force constants by finite differences, in our DFT code (174 atoms): 327 s on 8 vCPUs (AMD EPYC).", "single points in r²SCAN, HSE06, DD-PBE0, HISS, with the search for lower states, in our DFT code (174 atoms): 149 s on one H200.", "single points in HSE06, with the search for lower states, in our DFT code (174 atoms): 43 s on one H200."]}